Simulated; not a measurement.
{"formula": "K2CoSe2", "space_group": "Ibam", "property": "refractive index and optical absorption", "method": {"name": "r²SCAN+rVV10 by independent particles, moved to HSE06's gap, without excitons, local fields, phonons or spin–orbit coupling", "program": "dft", "known_error": "We have no test on magnets, and in our tests on 54 other crystals with direct gaps over 1.2 eV, it missed the refractive index measured below the gap by 3% on average."}, "notes": ["HSE06 can open a false gap in a magnetic chalcogenide, pnictide or intermetallic compound of V, Cr, Fe, Co or Ni that is really a metal, or make a real gap far too wide: in one of our tests three times the measured one.", "The onsets share the error of HSE06's gap. In our tests on 44 magnetic insulators of 3d metals, HSE06 missed the measured gap, mostly an edge of absorption, by 0.7 eV on average, and was usually too wide.", "Coordinates of k are in the reciprocal axes of the conventional cell.", "The remaining notes are on the crystal's structure and ground state.", "Without a U, the gap in r²SCAN+rVV10 of a compound with moments on an open d shell can be several times too narrow.", "r²SCAN+rVV10 can choose the wrong magnetic order, or give one to a crystal that really has none."], "caution": "Some of these results are doubtful; see the notes after them.", "values": {"refractive_index_at_long_wavelengths": 1.98, "electronic_permittivity": 3.92, "refractive_index_at_589_nm": 2.06, "refractive_index_at_589_nm_by_polarisation": {"along a": 1.99, "along b": 2.0, "along c": 2.19}, "birefringence_at_long_wavelengths": 0.155, "birefringence_at_589_nm": 0.201, "abbe_number": 15, "onset_of_direct_absorption_at_1_per_μm_eV": 3.47, "onset_above_band_gap_eV": 0.02, "onset_of_direct_absorption_at_10_per_μm_eV": 3.48, "direct_absorption_at_589_nm_per_μm": 0, "efficiency_of_an_ideal_solar_cell_0.5_μm_thick_by_direct_absorption_percent": 1.4}, "structure": {"cell": {"a": 6.852, "b": 13.048, "c": 6.302}, "sites": [["K", "8j", 0.1692, 0.3551, 0], ["Co", "4a", 0, 0, 0.25], ["Se", "8j", 0.1871, 0.1033, 0]], "relaxed_in": "r²SCAN+rVV10", "starting_structure": "a calculated one from the Materials Project"}, "ground_state": {"method": "r²SCAN+rVV10", "program": "dft", "energy_above_hull_meV_per_atom": 0, "magnetic_order": "antiferromagnetic"}, "notes_on_the_results": {"notes": ["Every transition is moved up by 1.91 eV, which makes the least direct gap 3.47 eV, as in HSE06. That is also its band gap, to within 0.02 eV.", "The transition across r²SCAN+rVV10's least direct gap, at the zone-boundary point k = (0.5, 0.5, 0.5), is weak: its Kane energy 2|p|²/m is 0.18 eV, as a mean over polarisations (0.00 along a, 0.00 along b and 0.55 along c). The first transition at that point whose mean Kane energy is 1 eV or more lies 3.04 eV higher. But absorption is strong just above that gap, so the transition across the least direct gap doesn't describe the edge.", "Some polarisation reaches 1 per μm at 3.47 eV, and at 3.60 eV all of them do, a spread of 0.12 eV. By axis, it is first reached at 3.60 eV along a, 3.56 eV along b and 3.47 eV along c.", "Up to 10 eV, the mean ε₂, smoothed, has 5 peaks, of which the lowest in energy and the most prominent are 1.8 at 3.7 eV, 2.6 at 4.3 eV, 3.9 at 5.5 eV and 5.8 at 7.8 eV.", "The shift exceeds the gap that it corrects, so the strength of the absorption near the edge is uncertain. Where that absorption is strong, the index is uncertain too, even at long wavelengths. In a magnet one shift for all transitions is crude, and those within an ion's own shell, which colour many such crystals, are missing."]}, "run_times": {"this_property": ["HSE06 single point with band energies (10 atoms, 32 k-points, bands at 5 k-points, spin-polarised): 77 s on 16 vCPUs (AMD EPYC).", "r²SCAN+rVV10 single point with independent-particle optics, 2 runs (10 atoms, 128 k-points, spin-polarised): 63 s (1 k-point for the optics, 29 empty bands) and 4.3 min (61 empty bands) on 16 vCPUs (AMD EPYC).", "Together these used 1.8 vCPU-hours."]}}